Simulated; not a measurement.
{"formula": "RbPu2F8", "space_group": "C2/m", "property": "orbital make-up of the electronic states", "method": {"name": "r²SCAN+U (U = 1 eV on Pu), with Löwdin's projections of the states", "program": "dft", "known_error": "We haven't tested it with a U on an f shell, and without a U another choice of orbitals often changes a share by 10 to 60% of itself, and typically moves a centre by 0.1 eV, or by 0.3 for an early metal's d and 0.7 for a metal's p."}, "notes": ["The DFT code projects the states on free atoms' orbitals, made orthogonal by Löwdin's method, and our own script averages over energy, so counts and shares are approximate.", "A shell's centre is the mean energy of the middle 80% of its filled states, over all its element's atoms, and its marks are the means around their 10% and 90% points. Its count includes its share of the bonds, so a formally empty shell has one too.", "What a shell has below the lowest energy that is counted, as in the 2s bands of N, O and F, is left out, so its count can be short.", "Energies are from the Fermi level, and states are counted down to −12 eV, or −17 for Rb 4p. A shell may have gaps between its marks, so its centre is a mean and needn't be a level. Weight in a distant band can pull a mark far out, and the centre too.", "The U lowers the filled states of the shell that it acts on and raises the empty ones, so these figures depend on its size.", "In reality the 5f states of Pu are much changed by spin–orbit coupling and by correlation, which are left out, so their figures are only a rough guide.", "Densities of states are of both spins, and are converged to about 5%, except beside narrow peaks and in dips. Those at the Fermi level are averaged over about 0.1 eV, so beside a steep edge they take in its tail.", "The empty d shell of Rb isn't projected on, though those of Ca, Sr and Ba are. So the other atoms' figures take in part of that weight, and can read up to about a fifth higher than they would beside one of those three.", "The rest of the states lies in shells that aren't named, such as most elements' outer s, or in no orbital, as between the atoms. Most metals' empty p shells aren't projected on, so their neighbours' counts and shares take in part of that weight.", "The d shell of Pu is wide enough to take in part of the neighbours' states, so its weight in the filled states and at the Fermi level can be too high.", "These states are calculated without spin–orbit coupling, which would split Rb 4p.", "The remaining notes are on the crystal's structure and ground state.", "r²SCAN+U can choose the wrong magnetic order, or give one to a crystal that really has none."], "caution": "The crystal's structure or ground state is in some doubt; see the notes after the results.", "structure": {"cell": {"a": 7.136, "b": 11.02, "c": 4.433, "beta": 98.58}, "sites": [["Rb", "2a", 0, 0, 0], ["Pu", "4h", 0, 0.3244, 0.5], ["F", "4g", 0, 0.2647, 0], ["F", "4i", 0.3951, 0, 0.2407], ["F", "8j", 0.1904, 0.1479, 0.5725]], "relaxed_in": "r²SCAN+U (U = 1 eV on Pu)", "starting_structure": "a calculated one from the Alexandria database"}, "values": {"filled_shells": {"Rb 4p": {"electrons_per_atom": 6.0, "centre_eV": -10.01, "lower_mark_eV": -10.1, "upper_mark_eV": -9.6}, "Pu 6d": {"electrons_per_atom": 1.0, "centre_eV": -6.12, "lower_mark_eV": -6.7, "upper_mark_eV": -5.1}, "Pu 5f": {"electrons_per_atom": 4.8, "centre_eV": -2.27, "lower_mark_eV": -5.0, "upper_mark_eV": -0.9}, "F 2p": {"electrons_per_atom": 5.5, "centre_eV": -5.18, "lower_mark_eV": -6.4, "upper_mark_eV": -4.3}}, "states_at_the_fermi_level_per_eV_per_atom": 0.75, "mean_states_per_eV_per_atom_in_ranges_from_the_fermi_level": {"−1.5 to 0 eV": 0.059, "−0.3 to 0 eV": 0.3, "0 to 0.3 eV": 0.31, "0 to 1.5 eV": 0.3}, "shares_at_the_fermi_level_percent": {"Pu 5f": 93, "F 2p": 5, "the rest": 1}, "states_at_the_fermi_level_per_eV_per_atom_of_its_element": {"Pu 6d": 0.02, "Pu 5f": 3.88, "F 2p": 0.048}}, "ground_state": {"method": "r²SCAN+U", "program": "dft", "energy_above_hull_meV_per_atom": 0, "magnetic_order": "ferromagnetic", "kind_of_order_is_decided_in_this_method": false}, "notes_on_the_results": {"notes": ["Within 1.5 eV of the Fermi level the density of states, per eV and atom and averaged over about 0.1 eV, is highest (0.89) at +1.10 eV. It stays above half of that from +1.02 to +1.23 eV. Unaveraged, it is under 0.002, as in a gap or a very light band, from about −1.52 to −0.12 eV.", "The remaining notes are on the crystal's structure and ground state.", "The ground state's moments on plutonium are the spins alone, without the orbital moments that spin–orbit coupling brings. The real moments on plutonium, and their order, may be quite different, or they may vanish.", "The magnetic order is undecided, since the lowest states are too close to rank with confidence.", "An order of the f orbitals shifts atoms by up to 0.03 Å, which is averaged out in the structure that is given.", "The electrons with a U may settle in several states, and this is the lowest that a search found in this cell.", "The ground state's Fermi level lies about 0.1 eV above a gap of about 1.4 eV, with 1 electron between them for every 11 atoms, and less than 0.1 eV below a gap of about 0.7 eV, with 1 hole between them for every 11 atoms.", "The crystal comes out as a metal with its U, which suits insulators: a U favours moments, and an order of charges or orbitals that would open a gap can be missed."]}, "run_times": {"this_property": ["r²SCAN+U single point with density of states (11 atoms, 288 k-points, 1,815-point k-mesh for the density of states, spin-polarised): 4.0 min on 16 vCPUs (Intel Xeon)."]}}